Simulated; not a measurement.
{"formula": "Sr2BN2F", "space_group": "Pnma", "property": "shifts of the vibrations at Γ with pressure", "method": {"name": "harmonic modes at Γ, from force constants by perturbation theory in r²SCAN, in cells with 2% less and more volume, with the shape and atoms relaxed", "program": "The DFT code, with our own scripts for the modes and their slopes", "known_error": "In our tests on 14 insulators without moments, half of 62 measured slopes, all under 10 cm⁻¹ per GPa, were met within 0.4, and nine in ten within 1.1."}, "notes": ["A Grüneisen parameter is −d ln ν/d ln V, and a slope is that times the frequency over the bulk modulus, both at zero pressure and 0 K.", "Under 50 cm⁻¹ neither a Grüneisen parameter nor a slope counts as a value, since a small error in the forces can change them much.", "In our tests, two codes' Grüneisen parameters differed by up to 0.15 for lines above 170 cm⁻¹, and mostly by up to 0.4 for those from 90 to 150, and none under 90 was compared. For a line near 90 cm⁻¹ that pressure softens fast, they were −5.9 and −4.4.", "Polar modes are taken at their transverse frequencies.", "The remaining notes are on the crystal's structure and ground state.", "The gap in r²SCAN is typically 20 to 30% too narrow, by our tests."], "structure": {"cell": {"a": 9.865, "b": 3.908, "c": 10.197}, "sites": [["Sr", "4c", 0.0262, 0.25, 0.1616], ["Sr", "4c", 0.1767, 0.25, 0.5201], ["B", "4c", 0.2289, 0.25, 0.8276], ["N", "4c", 0.1472, 0.25, 0.9337], ["N", "4c", 0.3173, 0.25, 0.7293], ["F", "4c", 0.4538, 0.25, 0.1005]], "relaxed_in": "r²SCAN", "starting_structure": "a measured one from the Crystallography Open Database"}, "values": {"highest_mode_slope_cm-1_per_GPa": 9.8, "highest_mode_gruneisen_parameter": 0.4, "least_gruneisen_parameter_of_modes_from_50_cm-1": -1.4, "modes": [{"frequency_cm-1": 33, "symmetry": "Au", "allowed_in": "neither Raman nor infrared", "gruneisen_parameter": null, "slope_cm-1_per_GPa": null, "kinetic_energy_and_motion": "Sr 75%, N 21%"}, {"frequency_cm-1": 57, "symmetry": "B2g", "allowed_in": "Raman", "gruneisen_parameter": -1.4, "slope_cm-1_per_GPa": -1.1, "kinetic_energy_and_motion": "Sr 83%"}, {"frequency_cm-1": 78, "symmetry": "B1g", "allowed_in": "Raman", "gruneisen_parameter": 2.7, "slope_cm-1_per_GPa": 2.9, "kinetic_energy_and_motion": "Sr 86%"}, {"frequency_cm-1": 80, "symmetry": "B3u", "allowed_in": "infrared", "gruneisen_parameter": 0.1, "slope_cm-1_per_GPa": 0.1, "kinetic_energy_and_motion": "Sr 78%"}, {"frequency_cm-1": 84, "symmetry": "B1u", "allowed_in": "infrared", "gruneisen_parameter": 0.7, "slope_cm-1_per_GPa": 0.8, "kinetic_energy_and_motion": "Sr 86%"}, {"frequency_cm-1": 86, "symmetry": "Ag", "allowed_in": "Raman", "gruneisen_parameter": 0.2, "slope_cm-1_per_GPa": 0.2, "kinetic_energy_and_motion": "Sr 86%"}, {"frequency_cm-1": 87, "symmetry": "Au", "allowed_in": "neither Raman nor infrared", "gruneisen_parameter": 1.4, "slope_cm-1_per_GPa": 1.7, "kinetic_energy_and_motion": "Sr 86%"}, {"frequency_cm-1": 93, "symmetry": "B3g", "allowed_in": "Raman", "gruneisen_parameter": 0.9, "slope_cm-1_per_GPa": 1.2, "kinetic_energy_and_motion": "Sr 88%"}, {"frequency_cm-1": 95, "symmetry": "B3g", "allowed_in": "Raman", "gruneisen_parameter": 0.4, "slope_cm-1_per_GPa": 0.5, "kinetic_energy_and_motion": "Sr 87%"}, {"frequency_cm-1": 102, "symmetry": "B2u", "allowed_in": "infrared", "gruneisen_parameter": 1.2, "slope_cm-1_per_GPa": 1.7, "kinetic_energy_and_motion": "Sr 92%"}, {"frequency_cm-1": 103, "symmetry": "B1g", "allowed_in": "Raman", "gruneisen_parameter": 0.0, "slope_cm-1_per_GPa": 0.0, "kinetic_energy_and_motion": "Sr 88%"}, {"frequency_cm-1": 116, "symmetry": "Ag", "allowed_in": "Raman", "gruneisen_parameter": 0.7, "slope_cm-1_per_GPa": 1.2, "kinetic_energy_and_motion": "Sr 87%"}, {"frequency_cm-1": 120, "symmetry": "Ag", "allowed_in": "Raman", "gruneisen_parameter": 1.7, "slope_cm-1_per_GPa": 2.9, "kinetic_energy_and_motion": "Sr 86%"}, {"frequency_cm-1": 122, "symmetry": "B3u", "allowed_in": "infrared", "gruneisen_parameter": 1.6, "slope_cm-1_per_GPa": 2.6, "kinetic_energy_and_motion": "Sr 84%"}, {"frequency_cm-1": 144, "symmetry": "B1u", "allowed_in": "infrared", "gruneisen_parameter": 1.6, "slope_cm-1_per_GPa": 3.2, "kinetic_energy_and_motion": "Sr 91%"}, {"frequency_cm-1": 152, "symmetry": "B2g", "allowed_in": "Raman", "gruneisen_parameter": 1.4, "slope_cm-1_per_GPa": 2.9, "kinetic_energy_and_motion": "Sr 96%"}, {"frequency_cm-1": 153, "symmetry": "B3u", "allowed_in": "infrared", "gruneisen_parameter": 1.1, "slope_cm-1_per_GPa": 2.3, "kinetic_energy_and_motion": "Sr 91%"}, {"frequency_cm-1": 155, "symmetry": "B2g", "allowed_in": "Raman", "gruneisen_parameter": 1.3, "slope_cm-1_per_GPa": 2.7, "kinetic_energy_and_motion": "Sr 90%"}, {"frequency_cm-1": 158, "symmetry": "B1u", "allowed_in": "infrared", "gruneisen_parameter": 1.2, "slope_cm-1_per_GPa": 2.6, "kinetic_energy_and_motion": "Sr 85%"}, {"frequency_cm-1": 166, "symmetry": "B2g", "allowed_in": "Raman", "gruneisen_parameter": 1.1, "slope_cm-1_per_GPa": 2.4, "kinetic_energy_and_motion": "Sr 89%"}, {"frequency_cm-1": 192, "symmetry": "Ag", "allowed_in": "Raman", "gruneisen_parameter": 0.89, "slope_cm-1_per_GPa": 2.4, "kinetic_energy_and_motion": "Sr 90%"}, {"frequency_cm-1": 200, "symmetry": "Au", "allowed_in": "neither Raman nor infrared", "gruneisen_parameter": 2.91, "slope_cm-1_per_GPa": 8.0, "kinetic_energy_and_motion": "N 75%, Sr 21%; turns BN₂ groups"}, {"frequency_cm-1": 203, "symmetry": "B1u", "allowed_in": "infrared", "gruneisen_parameter": 1.82, "slope_cm-1_per_GPa": 5.1, "kinetic_energy_and_motion": "N 51%, B 19%, F 18%; shifts BN₂ groups"}, {"frequency_cm-1": 207, "symmetry": "B2u", "allowed_in": "infrared", "gruneisen_parameter": 2.99, "slope_cm-1_per_GPa": 8.5, "kinetic_energy_and_motion": "N 77%"}, {"frequency_cm-1": 207, "symmetry": "B3g", "allowed_in": "Raman", "gruneisen_parameter": 2.84, "slope_cm-1_per_GPa": 8.1, "kinetic_energy_and_motion": "N 84%; turns BN₂ groups"}, {"frequency_cm-1": 211, "symmetry": "B3u", "allowed_in": "infrared", "gruneisen_parameter": 2.09, "slope_cm-1_per_GPa": 6.1, "kinetic_energy_and_motion": "F 39%, N 32%, Sr 20%"}, {"frequency_cm-1": 211, "symmetry": "Ag", "allowed_in": "Raman", "gruneisen_parameter": 2.24, "slope_cm-1_per_GPa": 6.5, "kinetic_energy_and_motion": "N 49%, Sr 22%, B 15%; shifts BN₂ groups"}, {"frequency_cm-1": 212, "symmetry": "B1g", "allowed_in": "Raman", "gruneisen_parameter": 2.67, "slope_cm-1_per_GPa": 7.8, "kinetic_energy_and_motion": "N 83%; turns BN₂ groups"}, {"frequency_cm-1": 215, "symmetry": "B1u", "allowed_in": "infrared", "gruneisen_parameter": 1.5, "slope_cm-1_per_GPa": 4.5, "kinetic_energy_and_motion": "F 52%, Sr 24%, N 20%"}, {"frequency_cm-1": 224, "symmetry": "B2g", "allowed_in": "Raman", "gruneisen_parameter": 2.2, "slope_cm-1_per_GPa": 6.8, "kinetic_energy_and_motion": "N 56%, F 24%"}, {"frequency_cm-1": 228, "symmetry": "B2u", "allowed_in": "infrared", "gruneisen_parameter": 1.97, "slope_cm-1_per_GPa": 6.2, "kinetic_energy_and_motion": "F 56%, N 28%"}, {"frequency_cm-1": 230, "symmetry": "B3u", "allowed_in": "infrared", "gruneisen_parameter": 1.77, "slope_cm-1_per_GPa": 5.6, "kinetic_energy_and_motion": "F 50%, N 22%, Sr 21%"}, {"frequency_cm-1": 231, "symmetry": "Ag", "allowed_in": "Raman", "gruneisen_parameter": 1.46, "slope_cm-1_per_GPa": 4.6, "kinetic_energy_and_motion": "F 62%, N 26%"}, {"frequency_cm-1": 234, "symmetry": "B1g", "allowed_in": "Raman", "gruneisen_parameter": 1.99, "slope_cm-1_per_GPa": 6.4, "kinetic_energy_and_motion": "N 65%"}, {"frequency_cm-1": 234, "symmetry": "Au", "allowed_in": "neither Raman nor infrared", "gruneisen_parameter": 1.99, "slope_cm-1_per_GPa": 6.4, "kinetic_energy_and_motion": "F 81%"}, {"frequency_cm-1": 239, "symmetry": "B3g", "allowed_in": "Raman", "gruneisen_parameter": 1.92, "slope_cm-1_per_GPa": 6.3, "kinetic_energy_and_motion": "N 73%, B 16%; shifts BN₂ groups"}, {"frequency_cm-1": 240, "symmetry": "B3u", "allowed_in": "infrared", "gruneisen_parameter": 1.55, "slope_cm-1_per_GPa": 5.1, "kinetic_energy_and_motion": "F 41%, N 37%, Sr 16%"}, {"frequency_cm-1": 241, "symmetry": "Au", "allowed_in": "neither Raman nor infrared", "gruneisen_parameter": 1.95, "slope_cm-1_per_GPa": 6.5, "kinetic_energy_and_motion": "N 72%, B 19%; shifts BN₂ groups"}, {"frequency_cm-1": 241, "symmetry": "B2g", "allowed_in": "Raman", "gruneisen_parameter": 1.25, "slope_cm-1_per_GPa": 4.2, "kinetic_energy_and_motion": "F 77%"}, {"frequency_cm-1": 247, "symmetry": "B1u", "allowed_in": "infrared", "gruneisen_parameter": 2.22, "slope_cm-1_per_GPa": 7.5, "kinetic_energy_and_motion": "N 45%, F 37%"}, {"frequency_cm-1": 247, "symmetry": "B2u", "allowed_in": "infrared", "gruneisen_parameter": 1.75, "slope_cm-1_per_GPa": 6.0, "kinetic_energy_and_motion": "N 57%, F 30%"}, {"frequency_cm-1": 248, "symmetry": "Ag", "allowed_in": "Raman", "gruneisen_parameter": 1.89, "slope_cm-1_per_GPa": 6.5, "kinetic_energy_and_motion": "N 46%, F 31%"}, {"frequency_cm-1": 261, "symmetry": "B3g", "allowed_in": "Raman", "gruneisen_parameter": 1.7, "slope_cm-1_per_GPa": 6.1, "kinetic_energy_and_motion": "F 91%"}, {"frequency_cm-1": 264, "symmetry": "B1g", "allowed_in": "Raman", "gruneisen_parameter": 1.66, "slope_cm-1_per_GPa": 6.0, "kinetic_energy_and_motion": "F 82%"}, {"frequency_cm-1": 267, "symmetry": "Ag", "allowed_in": "Raman", "gruneisen_parameter": 1.4, "slope_cm-1_per_GPa": 5.1, "kinetic_energy_and_motion": "F 62%, N 25%"}, {"frequency_cm-1": 273, "symmetry": "B2g", "allowed_in": "Raman", "gruneisen_parameter": 1.42, "slope_cm-1_per_GPa": 5.3, "kinetic_energy_and_motion": "F 53%, N 42%"}, {"frequency_cm-1": 292, "symmetry": "B1u", "allowed_in": "infrared", "gruneisen_parameter": 0.88, "slope_cm-1_per_GPa": 3.5, "kinetic_energy_and_motion": "N 62%, F 20%, B 15%; shifts BN₂ groups"}, {"frequency_cm-1": 304, "symmetry": "B2g", "allowed_in": "Raman", "gruneisen_parameter": 1.08, "slope_cm-1_per_GPa": 4.5, "kinetic_energy_and_motion": "N 38%, F 34%, B 17%"}, {"frequency_cm-1": 322, "symmetry": "Ag", "allowed_in": "Raman", "gruneisen_parameter": 0.93, "slope_cm-1_per_GPa": 4.2, "kinetic_energy_and_motion": "N 74%, F 24%; turns BN₂ groups"}, {"frequency_cm-1": 324, "symmetry": "B3u", "allowed_in": "infrared", "gruneisen_parameter": 1.15, "slope_cm-1_per_GPa": 5.1, "kinetic_energy_and_motion": "N 52%, F 27%, B 20%; shifts BN₂ groups"}, {"frequency_cm-1": 339, "symmetry": "B2g", "allowed_in": "Raman", "gruneisen_parameter": 0.85, "slope_cm-1_per_GPa": 4.0, "kinetic_energy_and_motion": "N 63%, B 26%; shifts BN₂ groups"}, {"frequency_cm-1": 345, "symmetry": "B3u", "allowed_in": "infrared", "gruneisen_parameter": 0.99, "slope_cm-1_per_GPa": 4.7, "kinetic_energy_and_motion": "N 63%, F 20%; turns BN₂ groups"}, {"frequency_cm-1": 352, "symmetry": "B1u", "allowed_in": "infrared", "gruneisen_parameter": 1.02, "slope_cm-1_per_GPa": 4.9, "kinetic_energy_and_motion": "N 44%, F 42%"}, {"frequency_cm-1": 608, "symmetry": "Au", "allowed_in": "neither Raman nor infrared", "gruneisen_parameter": 0.14, "slope_cm-1_per_GPa": 1.2, "kinetic_energy_and_motion": "B 76%, N 24%; bends BN₂ groups"}, {"frequency_cm-1": 608, "symmetry": "B1g", "allowed_in": "Raman", "gruneisen_parameter": 0.14, "slope_cm-1_per_GPa": 1.2, "kinetic_energy_and_motion": "B 76%, N 23%; bends BN₂ groups"}, {"frequency_cm-1": 608, "symmetry": "B2u", "allowed_in": "infrared", "gruneisen_parameter": 0.14, "slope_cm-1_per_GPa": 1.2, "kinetic_energy_and_motion": "B 76%, N 24%; bends BN₂ groups"}, {"frequency_cm-1": 609, "symmetry": "B3g", "allowed_in": "Raman", "gruneisen_parameter": 0.15, "slope_cm-1_per_GPa": 1.2, "kinetic_energy_and_motion": "B 76%, N 24%; bends BN₂ groups"}, {"frequency_cm-1": 623, "symmetry": "Ag", "allowed_in": "Raman", "gruneisen_parameter": 0.21, "slope_cm-1_per_GPa": 1.8, "kinetic_energy_and_motion": "B 76%, N 24%; bends BN₂ groups"}, {"frequency_cm-1": 625, "symmetry": "B1u", "allowed_in": "infrared", "gruneisen_parameter": 0.21, "slope_cm-1_per_GPa": 1.8, "kinetic_energy_and_motion": "B 74%, N 25%; bends BN₂ groups"}, {"frequency_cm-1": 625, "symmetry": "B3u", "allowed_in": "infrared", "gruneisen_parameter": 0.21, "slope_cm-1_per_GPa": 1.8, "kinetic_energy_and_motion": "B 74%, N 26%; bends BN₂ groups"}, {"frequency_cm-1": 630, "symmetry": "B2g", "allowed_in": "Raman", "gruneisen_parameter": 0.22, "slope_cm-1_per_GPa": 1.9, "kinetic_energy_and_motion": "B 70%, N 29%; bends BN₂ groups"}, {"frequency_cm-1": 1070, "symmetry": "B2g", "allowed_in": "Raman", "gruneisen_parameter": 0.4, "slope_cm-1_per_GPa": 5.9, "kinetic_energy_and_motion": "N 99%; stretches B–N symmetrically"}, {"frequency_cm-1": 1070, "symmetry": "B3u", "allowed_in": "infrared", "gruneisen_parameter": 0.4, "slope_cm-1_per_GPa": 5.9, "kinetic_energy_and_motion": "N 99%; stretches B–N symmetrically"}, {"frequency_cm-1": 1072, "symmetry": "B1u", "allowed_in": "infrared", "gruneisen_parameter": 0.4, "slope_cm-1_per_GPa": 5.9, "kinetic_energy_and_motion": "N 99%; stretches B–N symmetrically"}, {"frequency_cm-1": 1072, "symmetry": "Ag", "allowed_in": "Raman", "gruneisen_parameter": 0.4, "slope_cm-1_per_GPa": 5.9, "kinetic_energy_and_motion": "N 100%; stretches B–N symmetrically"}, {"frequency_cm-1": 1715, "symmetry": "Ag", "allowed_in": "Raman", "gruneisen_parameter": 0.42, "slope_cm-1_per_GPa": 9.9, "kinetic_energy_and_motion": "B 72%, N 28%; stretches B–N antisymmetrically"}, {"frequency_cm-1": 1728, "symmetry": "B1u", "allowed_in": "infrared", "gruneisen_parameter": 0.42, "slope_cm-1_per_GPa": 10.0, "kinetic_energy_and_motion": "B 72%, N 28%; stretches B–N antisymmetrically"}, {"frequency_cm-1": 1738, "symmetry": "B3u", "allowed_in": "infrared", "gruneisen_parameter": 0.4, "slope_cm-1_per_GPa": 9.7, "kinetic_energy_and_motion": "B 71%, N 28%; stretches B–N antisymmetrically"}, {"frequency_cm-1": 1786, "symmetry": "B2g", "allowed_in": "Raman", "gruneisen_parameter": 0.4, "slope_cm-1_per_GPa": 9.8, "kinetic_energy_and_motion": "B 70%, N 30%; stretches B–N antisymmetrically"}], "bulk_modulus_GPa": 73, "percent_change_of_axes_for_1_percent_of_volume": {"a": 0.25, "b": 0.38, "c": 0.37}}, "ground_state": {"method": "r²SCAN", "program": "dft", "energy_above_hull_meV_per_atom": 0, "magnetic_order": "none"}, "notes_on_the_results": {"notes": ["A separate calculation of its harmonic spectrum, by frozen waves, found no imaginary mode at its own wavevectors."]}, "run_times": {"this_property": ["r²SCAN relaxation in a fixed cell, 6 runs (24 atoms, 96 k-points): from 11 s (3 steps) to 28 s (5 steps) on 16 vCPUs (AMD EPYC), summing to 1.9 min.", "r²SCAN DFPT Γ-point phonons with their ground state, 3 runs (24 atoms, 24 k-points): 32 to 34 s each on 16 vCPUs (AMD EPYC), summing to 99 s.", "Together these used 57 vCPU-minutes."]}}